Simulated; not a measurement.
{"formula": "Y3IrSe2", "space_group": "Fddd", "property": "plasma frequency and Fermi velocity", "method": {"name": "r²SCAN", "program": "The DFT code and BoltzTraP2 26.3.1", "known_error": "In our tests on 28 metals, its plasma frequencies missed the measured ones by 13% in the median and were mostly too high, most of all in the magnets Fe and FeSn, at 1.7 and 2.6 times the measured."}, "notes": ["BoltzTraP2 interpolated the bands from 175 irreducible k-points. The sums over the Fermi surface are at 300 K, without spin–orbit coupling. The plasma frequency is Drude's, unscreened. All electrons are taken to have one mean free path λ, which isn't calculated. Correlations that make electrons heavier are left out."], "values": {"plasma_frequency_eV": 1.94, "rms_fermi_velocity_1e5_m_per_s": 2.27, "resistivity_times_mean_free_path_1e-16_ohm_m2": 33.4, "lowest_plasma_frequency_eV": 1.3, "highest_plasma_frequency_eV": 2.54, "resistivity_times_mean_free_path_along_best_axis_1e-16_ohm_m2": 20.8, "resistivity_times_mean_free_path_along_worst_axis_1e-16_ohm_m2": 63.0}, "structure": {"origin_choice": 2, "cell": {"a": 8.301, "b": 11.635, "c": 24.321}, "sites": [["Y", "16e", 0.353, 0.125, 0.125], ["Y", "32h", 0.1129, 0.364, 0.2126], ["Ir", "16g", 0.125, 0.125, 0.0416], ["Se", "16g", 0.125, 0.125, 0.3785], ["Se", "16g", 0.125, 0.125, 0.5446]], "relaxed_in": "r²SCAN", "starting_structure": "a calculated one from the Alexandria database"}, "ground_state": {"method": "r²SCAN", "program": "dft", "energy_above_hull_meV_per_atom": 20, "magnetic_order": "none"}, "notes_on_the_results": {"notes": ["The plasma frequency is 2.54 eV along a, 1.77 along b and 1.30 along c, with a root mean square of 1.94. On their own k-mesh, these sums have 0.68 states per eV and atom at the Fermi level.", "The resistivity times λ is 20.8 × 10⁻¹⁶ Ω m² along a, 38.8 along b and 63.0 along c, with a harmonic mean of 33.4."]}, "run_times": {"this_property": ["r²SCAN single point with band energies, 5 runs (24 atoms, 96 k-points): from 40 s (bands at 30 k-points) to 3.5 min (bands at 320 k-points) on 16 vCPUs (Intel Xeon), summing to 10 min.", "BoltzTraP2, band interpolation and Boltzmann transport, 3 runs (24 atoms, 8 bands): from 2 s (30 irreducible k-points) to 4 s (175 irreducible k-points) on 4 vCPUs (AMD EPYC), summing to 8 s.", "Together these used 2.7 vCPU-hours."]}}